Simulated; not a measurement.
{"formula": "Mg2VO3", "space_group": "Immm", "property": "infrared spectrum", "method": {"name": "r²SCAN+U (U = 1 eV on V), from the harmonic vibrations at Γ and the Born charges, with those charges from Berry phases, and with the electronic permittivity in HSE06", "program": "dft", "known_error": "In our tests of r²SCAN on 200 measured infrared and Raman lines of 41 crystals, half of the frequencies were within 1.6% and nine in ten within 7%, soft ones worst, but no intensity was compared with a measurement; none of those tests was on a magnet."}, "notes": ["In our tests HSE06's electronic permittivity was 5% below the measured one in MnO, and 7 to 25% below PBEsol+U's in four oxides.", "By symmetry, the optical modes are 2Ag + 2B2g + 2B3g, seen in Raman spectra alone; and 3B1u + 3B2u + 3B3u, seen in infrared spectra alone.", "Only a few kinds of bond are examined in naming a mode's motion, so it may also stretch others.", "The magnetic order has less symmetry than the atoms, and the modes are averaged over its domains, so any splitting that it causes is left out.", "The lines are at their harmonic, transverse frequencies. Stability away from Γ wasn't calculated. Intensities are areas, averaged over directions and for a mole of the formula as it's written. A relative one has the largest as 100, and is null where symmetry forbids the line. Brackets give the direction of the field that is absorbed. Only the main shares of the kinetic energy are given.", "The remaining notes are on the crystal's structure and ground state.", "In our tests on oxides, the gap in r²SCAN with a U missed measured ones by 0.5 eV on average, and was about as often too wide as too narrow.", "r²SCAN+U can choose the wrong magnetic order, or give one to a crystal that really has none."], "caution": "Some of these results are doubtful; see the notes after them.", "values": {"infrared_active_lines": 9, "strongest_line_cm-1": 446, "its_intensity_km_per_mol": 986, "total_intensity_km_per_mol": 3459, "highest_polar_longitudinal_frequency_cm-1": 702, "lines": [{"frequency_cm-1": 271, "symmetry": "B3u (∥ a)", "relative_intensity": 2, "raman_active": false, "kinetic_energy": "V 52%, Mg 42%"}, {"frequency_cm-1": 292, "symmetry": "B2g", "relative_intensity": null, "raman_active": true, "kinetic_energy": "Mg 96%"}, {"frequency_cm-1": 307, "symmetry": "B2u (∥ b)", "relative_intensity": 9, "raman_active": false, "kinetic_energy": "Mg 45%, V 43%"}, {"frequency_cm-1": 355, "symmetry": "B1u (∥ c)", "relative_intensity": 5, "raman_active": false, "kinetic_energy": "V 52%, Mg 47%"}, {"frequency_cm-1": 355, "symmetry": "B3g", "relative_intensity": null, "raman_active": true, "kinetic_energy": "Mg 100%"}, {"frequency_cm-1": 370, "symmetry": "B3u (∥ a)", "relative_intensity": 10, "raman_active": false, "kinetic_energy": "O 90%", "motion": "stretches Mg–O"}, {"frequency_cm-1": 379, "symmetry": "B2u (∥ b)", "relative_intensity": 63, "raman_active": false, "kinetic_energy": "O 74%, Mg 22%", "motion": "stretches Mg–O"}, {"frequency_cm-1": 417, "symmetry": "Ag", "relative_intensity": null, "raman_active": true, "kinetic_energy": "Mg 100%"}, {"frequency_cm-1": 432, "symmetry": "B1u (∥ c)", "relative_intensity": 95, "raman_active": false, "kinetic_energy": "O 70%, Mg 19%", "motion": "stretches Mg–O"}, {"frequency_cm-1": 446, "symmetry": "B3u (∥ a)", "relative_intensity": 100, "raman_active": false, "kinetic_energy": "O 71%, Mg 15%", "motion": "stretches Mg–O and V–O"}, {"frequency_cm-1": 458, "symmetry": "B3g", "relative_intensity": null, "raman_active": true, "kinetic_energy": "O 100%", "motion": "stretches Mg–O"}, {"frequency_cm-1": 461, "symmetry": "B2g", "relative_intensity": null, "raman_active": true, "kinetic_energy": "O 96%"}, {"frequency_cm-1": 505, "symmetry": "B1u (∥ c)", "relative_intensity": 19, "raman_active": false, "kinetic_energy": "O 96%"}, {"frequency_cm-1": 512, "symmetry": "B2u (∥ b)", "relative_intensity": 48, "raman_active": false, "kinetic_energy": "O 81%, V 19%", "motion": "stretches V–O"}, {"frequency_cm-1": 536, "symmetry": "Ag", "relative_intensity": null, "raman_active": true, "kinetic_energy": "O 100%", "motion": "stretches V–O and Mg–O"}]}, "structure": {"cell": {"a": 2.973, "b": 4.262, "c": 9.061}, "sites": [["Mg", "4i", 0, 0, 0.3336], ["V", "2a", 0, 0, 0], ["O", "2d", 0.5, 0, 0.5], ["O", "4j", 0.5, 0, 0.1734]], "relaxed_in": "r²SCAN+U (U = 1 eV on V)", "starting_structure": "a calculated one from the Open Quantum Materials Database"}, "ground_state": {"method": "r²SCAN+U", "program": "dft", "energy_above_hull_meV_per_atom": 5, "magnetic_order": "antiferromagnetic"}, "notes_on_the_results": {"notes": ["The second strongest line, at 432 cm⁻¹, is 95% as strong as the strongest, so a small error could make them change places.", "The Born charges, as means over directions and each element's atoms, are 2.10 for Mg, 1.75 for V and −1.98 for O. A line's dipole needn't follow from the mean Born charges, since their principal values run from −2.69 to −1.63 for O.", "The remaining notes are on the crystal's structure and ground state.", "The lowest calculated mixture of competing phases rests on the fitted energy of V, with which that metal's compounds are usually off by 0.1 eV for each of its atoms, and seldom by over 0.3. Alloys and other metal-rich compounds of V are left out in r²SCAN+U, and one of them might lower the mixture."]}, "run_times": {"this_property": ["r²SCAN+U finite-difference Γ-point phonons with their ground state (12 atoms, 135 k-points, spin-polarised): 72 s on 16 vCPUs (AMD EPYC).", "r²SCAN+U single point with Berry-phase polarisation, 11 runs (12 atoms, 6×6×6 k-mesh, spin-polarised): 7 to 20 s each on 16 vCPUs (AMD EPYC), summing to 2.9 min.", "HSE06 single point (12 atoms, 36 k-points, spin-polarised): 13 s on 16 vCPUs (AMD EPYC).", "HSE06 DFPT permittivity and Born charges with their ground state (12 atoms, 36 k-points, further k-points of its own for the field's response, spin-polarised): 2.0 min on 16 vCPUs (AMD EPYC).", "Together these used 1.7 vCPU-hours."]}}